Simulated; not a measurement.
{"formula": "Y3Zn8In", "space_group": "R3m", "property": "plasma frequency and Fermi velocity", "method": {"name": "r²SCAN", "program": "The DFT code and BoltzTraP2 26.3.1", "known_error": "In our tests on 28 metals, its plasma frequencies missed the measured ones by 13% in the median and were mostly too high, most of all in the magnets Fe and FeSn, at 1.7 and 2.6 times the measured."}, "notes": ["BoltzTraP2 interpolated the bands from 1794 irreducible k-points. The sums over the Fermi surface are at 300 K, without spin–orbit coupling. The plasma frequency is Drude's, unscreened. All electrons are taken to have one mean free path λ, which isn't calculated. Correlations that make electrons heavier are left out."], "structure": {"cell": {"a": 5.412, "c": 26.343}, "sites": [["Y", "3a", 0, 0, 0], ["Y", "3a", 0, 0, 0.1263], ["Y", "3a", 0, 0, 0.5085], ["Zn", "3a", 0, 0, 0.3179], ["Zn", "3a", 0, 0, 0.8141], ["Zn", "9b", 0.1637, 0.8363, 0.3999], ["Zn", "9b", 0.1656, 0.8344, 0.8978], ["In", "3a", 0, 0, 0.6318]], "relaxed_in": "r²SCAN", "starting_structure": "a calculated one from the Alexandria database"}, "values": {"plasma_frequency_eV": 3.53, "rms_fermi_velocity_1e5_m_per_s": 4.14, "resistivity_times_mean_free_path_1e-16_ohm_m2": 18.0, "lowest_plasma_frequency_eV": 2.5, "highest_plasma_frequency_eV": 3.95, "resistivity_times_mean_free_path_along_best_axis_1e-16_ohm_m2": 14.9, "resistivity_times_mean_free_path_along_worst_axis_1e-16_ohm_m2": 31.6}, "ground_state": {"method": "r²SCAN", "program": "dft", "energy_above_hull_meV_per_atom": 130, "magnetic_order": "none"}, "notes_on_the_results": {"notes": ["The plasma frequency is 3.95 eV in the ab plane and 2.50 along c, with a root mean square of 3.53. On their own k-mesh, these sums have 0.52 states per eV and atom at the Fermi level.", "The resistivity times λ is 14.9 × 10⁻¹⁶ Ω m² in the ab plane and 31.6 along c, with a harmonic mean of 18.0."]}, "run_times": {"this_property": ["r²SCAN single point with band energies (12 atoms, 242 k-points, bands at 48 k-points): 47 s on 4 vCPUs (Intel Xeon).", "r²SCAN single point with band energies, 8 runs (12 atoms, 242 k-points): from 22 s (bands at 98 k-points) to 2.8 min (bands at 1,794 k-points) on 16 vCPUs (Intel Xeon), summing to 7.9 min.", "BoltzTraP2, band interpolation and Boltzmann transport, 5 runs (12 atoms, 7 bands): from 3 s (48 irreducible k-points) to 21 s (1,794 irreducible k-points) on 4 vCPUs (AMD EPYC), summing to 38 s.", "Together these used 2.2 vCPU-hours."]}}